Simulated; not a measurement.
{"formula": "Pr2(C2O4)(HPO3)2·4H2O", "space_group": "P-1", "property": "band gap", "method": {"name": "HSE06, without phonons or spin–orbit coupling", "program": "our DFT code"}, "notes": ["Real 4f levels can lie within the gap, and absorb light below it.", "Coordinates of k are in the reciprocal axes of the conventional cell.", "The remaining notes are on the crystal's structure and ground state.", "Pr is calculated as trivalent, with its 4f electrons held in the core, so their moment and levels are left out. Its PAW file is pslibrary's, regenerated with an added f projector that was set by agreement with VASP.", "Pr's filled 4f level can really lie above the anions' bands, and narrow the gap greatly. Pr₂O₃'s measured optical gap is 3.9 eV (quoted by Boust et al., arXiv:2110.00400), while in our test HSE06 gave 5.3 with Pr's 4f shell frozen."], "values": {"band_gap_eV": 5.61, "gap_type": "direct", "valence_top_at": "Γ", "conduction_bottom_at": "Γ", "least_direct_gap_eV": 5.61}, "structure": {"cell": {"a": 6.701, "b": 7.092, "c": 7.646, "alpha": 109.89, "beta": 94.69, "gamma": 90.03}, "sites": [["Pr", "2i", 0.1325, 0.2251, 0.4363], ["H", "2i", 0.1765, 0.5188, 0.8357], ["H", "2i", 0.2885, 0.3344, 0.8706], ["H", "2i", 0.3849, 0.7144, 0.3036], ["H", "2i", 0.4413, 0.8382, 0.0603], ["H", "2i", 0.4709, 0.2383, 0.1308], ["C", "2i", 0.068, 0.9122, 0.0011], ["P", "2i", 0.3271, 0.7475, 0.483], ["O", "2i", 0.0605, 0.7621, 0.8541], ["O", "2i", 0.176, 0.9332, 0.1482], ["O", "2i", 0.1814, 0.5753, 0.4705], ["O", "2i", 0.2017, 0.9378, 0.5386], ["O", "2i", 0.2067, 0.3775, 0.7791], ["O", "2i", 0.4417, 0.2234, 1.0001], ["O", "2i", 0.4837, 0.2369, 0.3894]], "relaxed_in": "r²SCAN", "starting_structure": "a measured one from the Crystallography Open Database"}, "ground_state": {"method": "r²SCAN", "program": "our DFT code", "energy_above_hull_meV_per_atom": 118, "band_gap_eV": 4.28, "magnetic_order_without_4f_moments": "none"}, "notes_on_the_results": {"notes": ["The conduction bands are as low at the zone-boundary point k = (0, 0.5, −0.5), to within 0.01 eV."], "on_the_method": {"known_error": "In our tests on crystals other than halides to which it gave 4 to 6 eV, HSE06 missed 14 measured band gaps by 0.4 eV on average, nearly always too narrow, and 28 edges of absorption by as much, either way."}}, "run_times": {"this_property": ["Our DFT code, HSE06 single point with band energies (30 atoms, 18 k-points, bands at 6 k-points): 2.1 min on 16 vCPUs (AMD EPYC)."]}}